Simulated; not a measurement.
{"subject": "Diffusion of one Cu adatom on one layer of pseudomorphic Rh on Ir(111)", "series": ["Adatoms on one layer of pseudomorphic Rh on Ir(111), in which the adatom changes", "Cu adatoms on Ir(111), with a pseudomorphic cap beneath them, in which the cap changes"], "substrate": "The cell has Ir₄₈Rh₁₆ and one adatom, in 10.84 × 10.84 Å at 60°, and is 22.1 Å high. It was cut from the fcc crystal (a = 3.834 Å in r²SCAN+rVV10), with close-packed rows along x, and its lowest 32 atoms are held. The added element's arrangement is a chosen model, begun on the sites that continue the metal's own stacking, and wasn't compared with others, such as mixed, clustered or misfitted ones. The clean slab was relaxed in each semilocal method, also from one random shake, which found nothing lower by over 0.02 eV. No other reconstruction was tried, whatever the real face does.", "method": {"r²SCAN+rVV10": "Plane-wave PAW in the DFT code, with a cutoff of 570 eV (the middle of a smooth one), 3 × 3 k-points centred on Γ, Gaussian smearing of 0.15 eV extrapolated to zero, and a dipole correction. Sites and saddles were run without spin, unless a test of each found a lower magnetic state. Each site and saddle is converged to 0.03 eV/Å on DFT's own forces, and each saddle's DFT curvature along its path is negative or nearly zero, unless a doubt says otherwise. Forces had an SCF tolerance of 1e-6 eV an atom, which is looser than the default. Each energy had the default, and the program's search for lower electronic states.", "PBEsol": "Converged in the same way at its own lattice constant (-0.1%), with a cutoff of 420 eV. Its points began at r²SCAN+rVV10's, and it had no search of its own for other sites or paths.", "RPBE": "Converged in the same way at its own lattice constant (+1.4%), with a cutoff of 420 eV. Its points began at r²SCAN+rVV10's, and it had no search of its own for other sites or paths.", "search": "The learned potential PET-MAD-S v1.6.0, corrected to this case's 10 r²SCAN+rVV10 points, proposed the structures. From 6 unlike places it found 2 sites and traced 1 path between sites, and 4 exchanges with one surface atom, of which DFT followed the lowest if it came within about 0.6 eV of the hops. Every energy here is DFT's, but which sites a saddle joins, and the stability of each point in other directions, rest on that corrected potential. An exchange that DFT didn't follow can still end far below the adatom's lowest site.", "left_out": "The energies have no zero-point or thermal part, and no spin–orbit coupling. The cell is neutral, and the surface has no defects but those named."}, "known_errors": ["No measurement on a strained, capped, alloyed or partly covered metal was compared. Against 87 measured barriers on flat faces, mostly of metals, r²SCAN+rVV10's median error is 26% (0.08 eV), more often too high than too low, which misses our mark of 20%. Between cases that share an adatom or a substrate and differ by over 0.1 eV, it has the right order in 169 of 186 pairs, with a mean error of 47% of the mean difference. The measurements have errors too, and those of different laboratories sometimes differ severalfold. On the 67 that all three have, the median errors are 25% in r²SCAN+rVV10, 26% in PBEsol and 19% in RPBE.", "Against 26 measured adsorption energies of metal atoms, nearly all on metals, r²SCAN+rVV10's median error is 26% (0.53 eV; always guessing the measured median gives 15%), and it binds too strongly in 21. That misses our mark of 10%.", "A harder search from other starts, begun on another potential, was made for 24 random cases of this sort. It changed none of 31 barriers by over 0.03 eV, and 2 more had a value in only one of the searches. Rearranged structures are only met by chance, and it met one over 0.1 eV below the usual search's lowest in 1 of those cases. In one its lowest site was 1.6 eV (20%) higher.", "In 15 random cases on flat metals, two more layers with a finer k-mesh and more vacuum changed barriers by a mean of 0.01 eV (2% of their mean size) and at most 0.03 eV, and adsorption energies by a mean of 0.04 eV (1% or less of their mean size) and at most 0.14 eV. In 1 case the larger cell gave no barrier. In one more the two cells' lowest sites were unlike structures, 2.8 eV apart.", "In 11 random cases on flat metals, a wider cell changed barriers by a mean of 0.01 eV (3% of their mean size) and at most 0.07 eV, and adsorption energies by a mean of 0.04 eV (1% of their mean size) and at most 0.11 eV. In one more the two cells' lowest sites were unlike structures, 1.1 eV apart."], "meanings": "An adsorption energy is from the clean slab and the free atom, and is negative where the atom binds. A barrier for hopping is the highest saddle on the lowest route that was found from the adatom's lowest site to a copy of it, less that site's energy. A structure counts as rearranged, and not as a site, if an atom of the slab has left its place, or if the adatom lies over 2 Å below where it would touch the slab from above (by covalent radii).", "doubts": ["Some of these results are doubtful; see the notes after them."], "energies_eV": {"barrier for hopping, in the easiest direction": {"r²SCAN+rVV10": 0.128, "PBEsol": 0.13, "RPBE": 0.106}, "adsorption energy": {"r²SCAN+rVV10": -3.497, "PBEsol": -3.443, "RPBE": -2.621}}, "agreement_between_methods": ["The barrier for hopping spans 0.024 eV among these 3 methods, or 20% of their mean size.", "The adsorption energy spans 0.876 eV among these 3 methods, or 27% of their mean size.", "They agree on the sign of each energy that more than one of them gives."], "rates_per_second": {"about": "At 25, 100, 250 and 400 °C, for crossing one copy of that saddle from the site that its barrier counts from, by transition-state theory with no tunnelling or recrossing. Every method takes r²SCAN+rVV10's prefactors, which treat the adatom alone, on a held slab, as a quantum harmonic oscillator. The prefactors haven't been checked against measurements, and an error of 0.1 eV in a barrier changes a rate 49-fold at 25 °C and 5.6-fold at 400 °C.", "hopping, in the easiest direction": {"prefactor": "2.0e12, 2.0e12, 2.0e12, 2.0e12 (from vibrations of 2.7, 2.7 and 5.9 THz at the site, and 3.5 and 5.9 THz across the saddle)", "note": "The barrier is under 3 kT from 250 °C in r²SCAN+rVV10, PBEsol and RPBE. The motion is then no longer by separate hops, and the rate is only a scale.", "r²SCAN+rVV10": "1.4e10, 3.7e10, 1.2e11, 2.2e11", "PBEsol": "1.3e10, 3.5e10, 1.1e11, 2.1e11", "RPBE": "3.2e10, 7.4e10, 1.9e11, 3.2e11", "fastest_over_slowest": "2.5, 2.1, 1.7, 1.5"}}, "routes_in_r²SCAN+rVV10": {"barrier for hopping, in the easiest direction": "Routes of this height span the whole plane. On the corrected potential one of them has 2 moves, of 1.6 and 1.6 Å, and advances by (-1.4, -2.4) Å."}, "sites_and_saddles_in_r²SCAN+rVV10": {"lowest site": {"place": "an fcc hollow (above no atom of the second layer)", "nearest_neighbours_A": "3 Rh at 2.48", "height_over_the_clean_slab's_outermost_atom_A": 1.9, "most_displaced_atom_of_the_slab": "Rh, by 0.03 Å", "adatom's_Bader_charge_e": 0.17, "adatom's_Hirshfeld_moment_muB": 0.0, "change_in_the_work_function_eV": -0.38, "atoms_around_the_adatom_A": "Cu 0.00 0.00 0.00; Rh 1.38 -0.80 -1.90; Rh 0.00 1.60 -1.90; Rh -1.38 -0.80 -1.90; Rh 2.71 1.56 -1.90; Rh 0.00 -3.13 -1.90; Rh -2.71 1.56 -1.90"}, "saddle of the hop": {"energy_over_the_lowest_site_eV": 0.128, "place": "a bridge", "nearest_neighbours_A": "2 Rh at 2.41", "height_over_the_clean_slab's_outermost_atom_A": 1.94, "most_displaced_atom_of_the_slab": "Rh, by 0.06 Å", "adatom's_Bader_charge_e": 0.17, "adatom's_Hirshfeld_moment_muB": 0.0, "change_in_the_work_function_eV": -0.39, "adatom's_rough_share_of_the_motion_along_the_path": 0.99, "atoms_around_the_adatom_A": "Cu 0.00 0.00 0.00; Rh -1.41 0.03 -1.95; Rh 1.41 0.03 -1.95; Rh 0.00 -2.29 -1.90; Rh 0.00 2.36 -1.91; Rh -2.72 -2.32 -1.93; Rh 2.72 -2.32 -1.93; Rh -2.72 2.38 -1.93; Rh 2.72 2.38 -1.93; Ir 0.00 -0.75 -4.09"}, "other site 1": {"energy_over_the_lowest_site_eV": 0.028, "place": "an hcp hollow (above an atom of the second layer)", "nearest_neighbours_A": "3 Rh at 2.48", "height_over_the_clean_slab's_outermost_atom_A": 1.9, "most_displaced_atom_of_the_slab": "Rh, by 0.03 Å", "adatom's_Bader_charge_e": 0.18, "adatom's_Hirshfeld_moment_muB": 0.0, "change_in_the_work_function_eV": -0.38, "atoms_around_the_adatom_A": "Cu 0.00 0.00 0.00; Rh 1.38 0.80 -1.90; Rh -1.39 0.80 -1.90; Rh 0.00 -1.60 -1.90; Rh 0.00 3.13 -1.90; Rh 2.71 -1.57 -1.90; Rh -2.72 -1.57 -1.90; Ir 0.00 0.00 -4.06"}}, "clean_surface": {"work_function_eV": {"r²SCAN+rVV10": 5.22, "PBEsol": 5.27, "RPBE": 4.94}, "top_layer's_d_band_centre_from_the_Fermi_level_eV": {"r²SCAN+rVV10": {"Rh": -1.93}}}, "free_atom": {"moment_muB": {"r²SCAN+rVV10": 1.0, "PBEsol": 1.0, "RPBE": 1.0}}, "notes_on_the_results": {"doubts": ["For the lowest site, saddle of the hop and other site 1, the program warned in r²SCAN+rVV10 that it couldn't rule out a lower magnetic state."]}, "run_times": ["r²SCAN+rVV10 relaxation of a bulk metal in the DFT code (1 atoms): 12 s on 8 vCPUs (AMD EPYC).", "r²SCAN+rVV10 relaxation of a clean slab (64 atoms): 1,417 s on 16 vCPUs (AMD EPYC).", "search for sites and paths on the learned potential PET-MAD-S v1.6.0 (65 atoms): 190 s on 8 vCPUs (Intel Xeon).", "r²SCAN+rVV10 single points that steer the search in the DFT code, 2 runs (65 atoms): 137 to 343 s each on 16 vCPUs (AMD EPYC, Intel Xeon).", "search for sites and paths on the learned potential PET-MAD-S v1.6.0, corrected to the DFT points so far, 2 runs (65 atoms): 121 to 144 s each on 8 vCPUs (AMD EPYC, Intel Xeon).", "r²SCAN+rVV10 points that settle a minimum, and its search for lower states, in the DFT code, 2 runs (65 atoms): 2,050 to 3,181 s each on 16 vCPUs (AMD EPYC, Intel Xeon).", "r²SCAN+rVV10 points that settle a saddle, and its search for lower states, in the DFT code (65 atoms): 3,338 s on 16 vCPUs (AMD EPYC).", "r²SCAN+rVV10 single point of a clean slab, with the search for lower states, in the DFT code (64 atoms): 2,168 s on 16 vCPUs (AMD EPYC).", "r²SCAN+rVV10 states of a free atom in the DFT code (1 atoms): 40 s on 8 vCPUs (AMD EPYC).", "r²SCAN+rVV10 single points for the adatom's vibrations in the DFT code, 2 runs (65 atoms): 463 to 577 s each on 16 vCPUs (Intel Xeon).", "PBEsol relaxation of a bulk metal in the DFT code (1 atoms): 8 s on 8 vCPUs (AMD EPYC).", "PBEsol relaxation of a clean slab, 2 runs (64 atoms): 15 to 188 s each on 16 vCPUs (AMD EPYC).", "PBEsol single point of a clean slab, with the search for lower states, in the DFT code (64 atoms): 197 s on 16 vCPUs (AMD EPYC).", "PBEsol states of a free atom in the DFT code (1 atoms): 11 s on 8 vCPUs (AMD EPYC).", "PBEsol points that settle a minimum, and its search for lower states, in the DFT code, 2 runs (65 atoms): 321 to 419 s each on 16 vCPUs (AMD EPYC 9755, Intel Xeon).", "PBEsol points that settle a saddle, and its search for lower states, in the DFT code (65 atoms): 417 s on 16 vCPUs (AMD EPYC 9755).", "RPBE relaxation of a bulk metal in the DFT code (1 atoms): 9 s on 8 vCPUs (AMD EPYC).", "RPBE relaxation of a clean slab, 2 runs (64 atoms): 16 to 224 s each on 16 vCPUs (AMD EPYC).", "RPBE single point of a clean slab, with the search for lower states, in the DFT code (64 atoms): 403 s on 16 vCPUs (Intel Xeon).", "RPBE states of a free atom in the DFT code (1 atoms): 11 s on 8 vCPUs (AMD EPYC).", "RPBE points that settle a minimum, and its search for lower states, in the DFT code, 2 runs (65 atoms): 353 to 824 s each on 16 vCPUs (AMD EPYC, Intel Xeon).", "RPBE points that settle a saddle, and its search for lower states, in the DFT code (65 atoms): 483 s on 16 vCPUs (Intel Xeon 6975P-C)."]}